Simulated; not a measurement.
{"property": "core-level binding energies and their shifts (XPS)", "surface": "bare Mo(110)", "species": "SiBr4 (silicon tetrabromide), after a reaction on the surface. It is split into BrSi (bonded to the surface's Mo) and 3 × Br (bonded to the surface's Mo). Within the adsorbate 3 Br–Si bonds opened.", "structure_from": "r²SCAN+rVV10 in our DFT code relaxed it, after a search with a learned potential. That search was for the whole adsorbate and met this product on the way, so other products may lie lower, and the barrier to it wasn't calculated. In that functional it lies at -7.27 eV from the clean slab and the free adsorbate.", "series": ["Core levels of the products of the adsorption of the compounds SiX4 on bare Mo(110), changing the ligands", "Core levels of the products of the adsorption of the compounds MBr4 on bare Mo(110), changing the central atom M", "Core levels of the products of the adsorption of SiBr4 on the close-packed faces of bare metals, changing the metal", "Core levels of the products of the adsorption of SiBr4 on the metals, nitrides and oxides that meet in selective deposition, changing the surface"], "slab": "The slab was cut from the bulk crystal, with 4 atomic layers. The lowest 2 are held at the bulk's places. Here its cell has 64 Mo, Si and 4 Br in all, on 1.12 nm², which makes 0.89 of the added species per nm².", "definition": "A binding energy is the energy that takes one electron out of that atom's core shell, with the other electrons relaxed and the nuclei held, as in the main line of an X-ray photoelectron spectrum (XPS). It counts from the Fermi level. For a shift from a gas, the clean face's work function is added. A shift is this line less the other, so that a positive one is a higher binding energy. Its initial-state part is the change in the depth of the shell's Kohn–Sham level without a hole, and its final-state part is the rest, which is negative where the hole is better screened. Satellites, multiplets and vibrations are left out.", "method": "Plane-wave PAW DFT in VASP 6.6.1, in r²SCAN, RPBE and PBEsol, all on that one structure, with a cutoff of 450 eV, real-space projectors, Gaussian smearing of 0.15 eV, a Γ-centred 3×3 mesh, and the Coulomb kernel cut off across the vacuum. The PAW files are Mo_sv, Si_GW and Br_GW. Each energy is the difference of two self-consistent total energies, with and without the hole (ΔSCF). The hole is spherical and has no spin, and the rest of the core is frozen. The runs have no spin. The electron goes to the Fermi level. Our own classical correction, for a charge and its mirror image with the calculated dipole, takes out the repulsion of the hole's periodic images. Charges are Bader's, from critic2, and count the hole's own. They're only a rough guide to a shift, since a hole makes its atom's basin swell, and the border between two atoms of one element moves easily. So a species' gain of Bader electrons overstates what the hole draws from the slab, most of all where its atom is bonded to the surface. A bond here is a distance within about 0.4 Å of the sum of two covalent radii.", "scale": "The calculation gives only differences, so each functional is made to match one measured line of each element, which no shift depends on: Si 2p3/2 at 107.1 eV in SiH4 gas (our estimate from the 107.3 eV that Ozaki et al., 2016 give for Si 2p, which we take for the doublet's centre); Br 3d5/2 at 77.36 eV in HBr gas (as given by Beach, 1985); Mo 3d5/2 at 227.9 eV from the Fermi level in molybdenum (as given by the X-Ray Data Booklet).", "known_errors": "Our lab check was on faces of metals, clean and with atoms or small molecules. r²SCAN missed 19 measured shifts of the substrate's own top atoms by 0.07 eV on average, or 20% of their mean size (RPBE by 0.06 eV and PBEsol by 0.06 eV), and by 0.1 at most, and had the right sign in 15 of the 15 of 0.2 eV or more. It missed 34 binding energies by 0.20 eV on average, or 0.05% (RPBE by 0.26 eV and PBEsol by 0.27 eV), and by 0.7 at most. In a change of those from one species or surface to another it missed by 0.29 eV, or 23% of the changes' mean size. That met our own marks. It had no case like this one, with such a species on this sort of substrate, so these values' errors may be larger. On the molecules by which we chose the PAW files, r²SCAN's shifts differed on average from those of all-electron PySCF, whose whole core relaxes, by 0.18 eV for Si (7%; 6 molecules; 0.11 eV in the final-state part alone), 0.08 eV for Br (3%; 4 molecules; 0.01 eV in the final-state part alone) and 0.17 eV for Mo (3%; 4 molecules; 0.04 eV in the final-state part alone). In tests on Al, Cu or Ru, a line moved by 0.02 eV on average and 0.07 at most with the holes twice as far apart, at the same coverage (6 holes, in PBEsol); by 0.01 eV on average and 0.02 at most with a finer k-mesh (6 holes, in PBEsol); by 0.04 eV on average and 0.14 at most with a cutoff of 600 eV and exact projectors (6 holes, in r²SCAN). At the top of a tall species the holes' distance moved one by 0.11 eV. No thicker slab of a metal was tested. No shift of a surface species from a free molecule was checked against measurements, and such a one also has the error of the face's vacuum level. The lines are for this coverage, and include the field of the species in the other cells. In three PBEsol tests outside metals, a quarter of the coverage moved a line by 0.14 to 0.37 eV, or 14 to 27% of the species' change to the vacuum level. A line also depends on its structure: bonds 0.02 Å shorter moved one molecule's Hf 4f by 0.22 eV.", "substrate": {"about": "Its own lines are of a hole in a supercell of 64 atoms of the bulk crystal, at the slab's calculated lattice. The scales' crystals have lattices of their own, so even a pure metal's line can differ a little from the one that sets its scale.", "binding_energy_eV": {"Mo 3d5/2": {"r²SCAN": 227.9, "RPBE": 227.9, "PBEsol": 227.9}}, "clean_face's_work_function_eV": {"r²SCAN": 4.63, "RPBE": 4.45, "PBEsol": 4.74}, "work_function_with_the_species_in_r²SCAN_eV": 4.71}, "lines": [{"line": "Si 2p3/2", "atom": "Si1", "which_is": "Si in BrSi, bonded to Br, and to 4 Mo of the surface", "atoms_like_it_with_itself": 1, "bond_lengths_ang": {"Br": [2.23], "surface Mo": [2.44, 2.44, 2.78, 2.78]}, "height_over_the_clean_face's_outermost_heavy_atom_ang": 1.8, "binding_energy_eV": {"r²SCAN": 99.03, "RPBE": 99.1, "PBEsol": 99.25}, "shifts": [{"from": "free SiBr4's Si bonded to 4 Br", "eV": {"r²SCAN": -5.99, "RPBE": -5.78, "PBEsol": -5.49}, "initial-state_part_in_r²SCAN_eV": -2.94, "final-state_part_in_r²SCAN_eV": -3.05}], "in_r²SCAN": {"bader_charge_without_and_with_the_hole_e": [0.24, -0.44], "species'_gain_of_bader_electrons_with_the_hole": 1.37, "correction_for_the_hole's_images_already_included_eV": 0.0}}, {"line": "Br 3d5/2", "atom": "Br2", "which_is": "Br, bonded to 3 Mo of the surface", "atoms_like_it_with_itself": 3, "bond_lengths_ang": {"surface Mo": [2.65, 2.69, 2.7]}, "height_over_the_clean_face's_outermost_heavy_atom_ang": 2.1, "binding_energy_eV": {"r²SCAN": 69.65, "RPBE": 69.72, "PBEsol": 69.71}, "shifts": [{"from": "free SiBr4's Br bonded to Si", "eV": {"r²SCAN": -2.26, "RPBE": -2.27, "PBEsol": -2.07}, "initial-state_part_in_r²SCAN_eV": 0.58, "final-state_part_in_r²SCAN_eV": -2.84}], "in_r²SCAN": {"bader_charge_without_and_with_the_hole_e": [-0.55, -0.06], "species'_gain_of_bader_electrons_with_the_hole": 0.57, "correction_for_the_hole's_images_already_included_eV": 0.0}}, {"line": "Br 3d5/2", "atom": "Br3", "which_is": "Br in BrSi, bonded to Si", "atoms_like_it_with_itself": 1, "bond_lengths_ang": {"Si": [2.23]}, "height_over_the_clean_face's_outermost_heavy_atom_ang": 4.0, "doubt": "The hole draws much of an electron from the slab, although it lies over 4 Å above the surface. That state may be weak in a spectrum, whose main line would then lie higher.", "binding_energy_eV": {"r²SCAN": 68.98, "RPBE": 69.05, "PBEsol": 69.01}, "shifts": [{"from": "free SiBr4's Br bonded to Si", "eV": {"r²SCAN": -2.93, "RPBE": -2.94, "PBEsol": -2.77}, "initial-state_part_in_r²SCAN_eV": -0.62, "final-state_part_in_r²SCAN_eV": -2.31}], "in_r²SCAN": {"bader_charge_without_and_with_the_hole_e": [-0.68, -0.05], "species'_gain_of_bader_electrons_with_the_hole": 0.88, "correction_for_the_hole's_images_already_included_eV": -0.07}}, {"line": "Mo 3d5/2", "atom": "Mo4", "which_is": "surface Mo bonded to 10 Mo, and to Br of the species", "atoms_like_it_with_itself": 9, "bond_lengths_ang": {"Mo": "2.64 to 3.17", "species Br": [2.66]}, "height_over_the_clean_face's_outermost_heavy_atom_ang": 0.0, "binding_energy_eV": {"r²SCAN": 227.74, "RPBE": 227.72, "PBEsol": 227.73}, "shifts": [{"from": "the substrate's own line", "eV": {"r²SCAN": -0.16, "RPBE": -0.17, "PBEsol": -0.16}, "initial-state_part_in_r²SCAN_eV": -0.05, "final-state_part_in_r²SCAN_eV": -0.11}], "in_r²SCAN": {"bader_charge_without_and_with_the_hole_e": [0.13, -0.3], "correction_for_the_hole's_images_already_included_eV": 0.0}}, {"line": "Mo 3d5/2", "atom": "Mo5", "which_is": "surface Mo bonded to 10 Mo, and to Si of the species", "atoms_like_it_with_itself": 4, "bond_lengths_ang": {"Mo": "2.64 to 3.29", "species Si": [2.44]}, "height_over_the_clean_face's_outermost_heavy_atom_ang": 0.0, "binding_energy_eV": {"r²SCAN": 227.57, "RPBE": 227.57, "PBEsol": 227.56}, "shifts": [{"from": "the substrate's own line", "eV": {"r²SCAN": -0.32, "RPBE": -0.33, "PBEsol": -0.34}, "initial-state_part_in_r²SCAN_eV": -0.29, "final-state_part_in_r²SCAN_eV": -0.03}], "in_r²SCAN": {"bader_charge_without_and_with_the_hole_e": [-0.01, -0.5], "range_of_the_like_atoms'_initial-state_shifts_from_this_one_eV": [-0.01, 0.29], "correction_for_the_hole's_images_already_included_eV": 0.0}}], "agreement_of_the_functionals": {"shifts_whose_sign_they_agree_on": 5, "shifts_whose_sign_they_disagree_on": 0, "their_mean_span": "0.18 eV, or 8% of the shifts' mean size"}, "clean_face's_top_atoms'_binding_energies_in_r²SCAN_eV": ["Mo bonded to 10 Mo, 0.0 Å deep: 227.71", "Mo bonded to 14 Mo, 2.1 Å deep: 228.03"], "structure": {"about": "In Å, with z along the outward normal. The atoms with lines are numbered, and the rest of the species and the slab's nearest atoms follow.", "cell_ang": [[10.891, 0.0, 0.0], [-3.63, 10.268, 0.0], [0.0, 0.0, 21.0]], "atoms": ["Si1 0.00 0.00 0.00", "Br2 -6.89 -4.73 0.33", "Br3 -0.04 0.03 2.23", "Mo4 -9.90 -6.47 -1.76", "Mo5 0.95 1.35 -1.80", "Br -11.25 -5.52 0.33", "Br -4.93 -0.35 0.34", "Mo -0.94 -1.35 -1.81", "Mo 1.84 2.60 -3.95", "Mo -7.26 -6.40 -1.75", "Mo -8.23 -3.78 -1.76", "Mo 3.60 1.31 -1.77", "Mo -9.06 -5.13 -3.90", "Mo -10.87 -7.69 -3.92", "Mo -3.58 -1.32 -1.74", "Mo -1.77 1.28 -1.72", "Mo -12.71 -6.41 -1.75", "Mo -10.88 -3.86 -1.76", "Mo 0.01 0.00 -3.94", "Mo -5.41 -3.89 -1.77", "Mo -4.52 1.27 -1.78", "Mo -6.39 -1.23 -1.78", "Mo 1.81 -1.25 -1.69", "Mo -8.16 -7.71 -3.94", "Mo 2.73 0.00 -3.92", "Mo 2.81 3.82 -1.79", "Mo -11.78 -5.14 -3.91"]}, "run_times": ["the ground state of a slab in VASP, in PBEsol and then RPBE and then r²SCAN (69 atoms): 3,022 s on 16 vCPUs (AMD EPYC).", "a core hole of a slab in VASP, in PBEsol and then RPBE and then r²SCAN, 5 runs (69 atoms): 2,409 to 3,676 s each on 16 vCPUs (AMD EPYC, Intel Xeon)."]}